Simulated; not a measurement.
{"film": "amorphous In–Ga–Zn oxide (In:Ga:Zn = 3:2:1)", "defect": "one H in an oxygen vacancy", "method": "Plane-wave PAW DFT in VASP 6.6.1, with the potentials In_d, Ga_d_GW, Zn, O and H, at 450 eV, in a periodic amorphous cell of about 72 metal atoms, made self-consistent at the one k-point (¼, ¼, ¼). Each run begins with a rough one in PBEsol, which in a charged cell gives a BRMIX warning, as it starts from neutral atoms. Every run is a single point at a structure that r²SCAN relaxed in our DFT code, in a cell that a learned potential had quenched. A defect's structure is a minimum from a search about one site. It needn't be the lowest there, nor its charge the stable one. The cell has one defect for about 100 O, and a uniform background cancels any charge. Its O are matched to the perfect film's by the least movement, which also names any vacant site, and a distance from the defect is from the nearest of that site and its H. r²SCAN and LAK are meta-GGAs, and HSE06 is a screened hybrid. A shift is a core electron's binding energy, as XPS sees it, less its element's mean in the perfect cell. An initial-state shift has no hole, and is that of the depth of r²SCAN's 1s level, for the metals too. A shift with the hole comes from the cost in total energy of taking an electron from one atom's O 1s, In 3d, Ga 2p or Zn 2p shell and out of the cell, while the valence electrons relax, without spin, and the atoms and the other core electrons are held. That cost less the 1s level's depth is set against its mean over eight O, or two atoms of that metal, drawn at random from the perfect cell, and the difference is added to the initial-state shift. A defect's cell is aligned with the perfect one on the levels of the half of the atoms that lie furthest from the defect. The atoms described are any hydroxyl's O, the nearest metal to any H on metal and, where electrons are trapped, the nearby metal or pair of metals whose spheres gain most s electrons in r²SCAN. Beside an H, those must also match the metals that hold the electrons in our DFT code. If that leaves no O or no metal, the most changed one is added, which is that within 4 Å whose 1s level the defect moves most, up or down. In, Ga and Zn count as bonded to O within 2.65, 2.35 and 2.5 Å, and to H within 2.45, 2.2 and 2.25, and H to O within 1.3.", "film's_making": "The film is modelled by 8 cubic, periodic and stoichiometric cells of 174 atoms, with no surface and no hydrogen of their own. A learned potential cooled each from a melt, at 10 K/ps from 1,900 to 700 K, at no pressure. r²SCAN relaxed the cells to zero pressure, though a cube keeps a shear stress of about 1 GPa, and aged them: it put a vacancy (neutral, and +2) or a proton at each O, or a hydride beside each metal atom, relaxed, undid that and relaxed again, and kept any form that was over 0.04 eV lower with no O–O or metal–metal bond. A wider search can still find lower ones. A sputtered or ALD film isn't made so, and its structure may differ.", "known_errors": "An initial-state shift can have the wrong sign beside a defect: in our first 450 or so defects, r²SCAN's hole added 0.4 to 1.0 eV at a hydroxyl, and took 0.3 to 1.0 eV from a metal with trapped electrons, 0.2 ± 0.1 from a hydride's metal and 0.1 ± 0.2 from an O beside a vacancy. Beside a charged defect that was alone, with no free carriers, the shifts would be roughly 0.2 eV higher for each positive charge and lower for each negative one, which can be 100% of them, and that isn't added. The few drawn atoms leave the zero of the shifts with a hole unsure by about 0.04 eV, or 8% of a shift of 0.5 eV. In five defects' cells, a cutoff of 600 eV or four k-points moved r²SCAN's shifts by at most 0.01 eV, or 2% of their mean size. Between gases, such shifts were within about 5% of those of PySCF with all electrons, though each metal had only two or three gases. No larger cell was tried, and no second code has repeated a film.", "lab_check": "Against hydroxyls' measured O 1s shifts in eight crystalline hydroxides and oxyhydroxides, r²SCAN's were 14% (0.16 eV) off on average, mostly too small, which passes our bar of 25%. LAK's and HSE06's were 12% off. In amorphous InGaZnO₄, ZnGa₂O₄ and ZnAl₂O₄, seven separations of O 1s from a metal's line, less the same in that metal's own oxide, were 92% (0.23 eV) off in r²SCAN, which misses that bar, though the sources themselves scatter by 0.1 to 0.3 eV. The shifts of metal–metal bonds in GaSe and InSe had the right sign and were 33% too small, but are too few for a test. No shift at a vacancy or a hydride was checked.", "series": "XPS shifts: single H atoms in oxygen vacancies in amorphous In–Ga–Zn oxide (In:Ga:Zn = 3:2:1)", "cell": {"name": "cell 5, site 109", "atoms_with_no_defect": "In36 Ga24 Zn12 O102", "side_Å": 12.98, "film's_density_g/cm³": 6.15}, "charge": "+1", "hydrogen_is": "H on metal", "metals_about_the_vacant_site_in_the_perfect_film": "InGa2Zn", "atoms_within_4_Å_of_the_defect_or_described_below,_by_their_numbers_in_this_cell,_xyz_in_Å": "the vacant site: 0.60 0.26 0.38; H 173: 0.00 0.00 0.00; Ga 39: -0.03 1.02 -1.27; In 7: -1.15 -1.06 1.28; O 146: 0.33 -0.35 2.75; Zn 61: 2.93 0.93 -0.25; Ga 41: 0.45 1.56 2.59; O 96: 1.55 1.95 -1.32; O 111: 0.01 2.64 1.22; O 165: -0.22 -0.17 -2.67; O 94: -2.09 0.71 1.88; O 123: -2.30 -1.82 -0.32; O 106: -1.16 2.48 -1.22; O 102: 2.69 -0.51 -1.88; In 26: -2.02 -1.27 -2.27; O 154: 2.25 -2.47 1.72; In 15: -2.12 2.61 0.94; Ga 36: 1.74 -1.51 3.18; O 74: 0.49 -2.78 -2.13; O 167: 3.32 2.43 1.01; O 151: -0.65 -3.06 1.67; O 88: 2.19 1.75 3.22; O 143: 4.14 -0.26 0.77; Ga 45: 1.42 -1.39 -3.06; In 18: 0.76 3.85 -0.48; Zn 60: 3.86 0.84 2.47; O 98: -2.90 0.65 -2.64; Ga 38: 3.79 -2.08 0.80", "atoms": [{"line": "O 1s of atom 146", "is": "the most changed O within 4 Å", "neighbours_(and_how_many_O_each_metal_has)": "Ga at 1.88 Å (4 O), Ga at 1.92 Å (4 O), In at 2.21 Å (5 O), In at 2.38 Å (5 O)", "from_the_defect_Å": 2.46, "in_the_perfect_film": "Ga at 1.83 Å (4 O), Ga at 1.99 Å (6 O), In at 2.20 Å (5 O), In at 2.22 Å (6 O)", "moved_from_there_Å": 0.3, "initial-state_shift_in_r²SCAN_eV": 1.28, "of_which_the_change_from_the_perfect_film_eV": 0.67, "shift_with_the_hole_eV": {"r²SCAN": 1.31, "LAK": 1.34, "HSE06": 1.35}}, {"line": "Ga 2p of atom 39", "is": "the nearest metal to an H on metal", "neighbours": "O at 1.84, 1.84 and 1.85 Å; H at 1.63 Å; nearest metal In at 3.04 Å", "from_the_defect_Å": 1.63, "in_the_perfect_film": "O at 1.84, 1.84, 1.85 and 1.88 Å; nearest metal Zn at 2.81 Å", "moved_from_there_Å": 0.13, "initial-state_shift_in_r²SCAN_eV": 0.54, "of_which_the_change_from_the_perfect_film_eV": 0.38, "shift_with_the_hole_eV": {"r²SCAN": 0.35, "LAK": 0.36, "HSE06": 0.36}}], "other_atoms_within_4_Å": {"columns": "the atom (and its neighbours), its distance from the defect in Å, its initial-state shift in r²SCAN, and the change in that from the perfect film, in eV", "rows": ["In 7 (5 O and 1 H, was 6 O) 2.02 0.36 0.27", "Zn 61 (5 O) 2.51 0.42 0.17", "Ga 41 (4 O, was 6 O) 2.57 0.56 0.34", "O 96 (In2GaZn) 2.58 0.56 0.40", "O 111 (In2Ga) 2.59 0.39 0.50", "O 165 (In2Ga2) 2.68 0.50 -0.03", "O 94 (In2Ga, was In2Ga2) 2.90 -0.04 0.16", "O 123 (In3) 2.95 -0.08 -0.14", "O 106 (In3Ga) 3.00 0.28 0.07", "O 102 (In2GaZn) 3.18 -0.01 0.07", "In 26 (4 O) 3.29 0.44 0.01", "O 154 (Ga2Zn) 3.46 0.51 0.04", "In 15 (6 O) 3.49 0.27 0.10", "Ga 36 (4 O) 3.51 0.33 0.20", "O 74 (In2Ga) 3.54 -0.64 0.00", "O 167 (In2Zn2) 3.54 -0.34 0.09", "O 151 (In3Zn) 3.55 0.27 0.02", "O 88 (In2GaZn) 3.57 0.48 0.25", "O 143 (InGaZn2) 3.60 0.66 0.10", "Ga 45 (6 O) 3.65 -0.14 -0.02", "In 18 (6 O) 3.69 0.66 0.15", "Zn 60 (5 O) 3.92 0.00 0.01", "O 98 (In2Ga) 3.98 0.26 -0.01", "Ga 38 (4 O) 3.98 -0.01 0.01"]}, "initial-state_shifts_in_r²SCAN_of_the_cell's_101_O": {"mean_change_from_the_perfect_film_of_the_15_within_4_Å_eV": 0.15, "greatest_eV": {"here": 1.28, "at_the_same_sites_in_the_perfect_film": 0.63}, "number_over_+0.8_eV": {"here": 1, "at_the_same_sites_in_the_perfect_film": 0}}, "rough_addition_to_the_shifts_beside_the_defect_if_it_were_alone,_with_no_background_or_free_carriers,_as_a_point_charge_in_the_film's_calculated_static_permittivity_eV": 0.18, "mean_seconds_for_one_hole_on_16_vCPUs,_with_the_last_two_starting_from_r²SCAN's_orbitals": {"the start in PBEsol": 359, "r²SCAN": 562, "LAK": 700, "HSE06": 3758}, "run_times": ["r²SCAN ground state, with core levels and field gradients, in VASP, 2 runs (174 atoms): 596 to 662 s each on 16 vCPUs (Intel Xeon).", "single points with a core hole in r²SCAN, then LAK, then HSE06, in VASP, 2 runs (174 atoms): 3,920 to 6,839 s each on 16 vCPUs (AMD EPYC, Intel Xeon).", "LAK ground state, with core levels and field gradients, in VASP (174 atoms): 1,112 s on 16 vCPUs (AMD EPYC).", "HSE06 ground state, with core levels and field gradients, in VASP (174 atoms): 3,767 s on 16 vCPUs (AMD EPYC)."]}